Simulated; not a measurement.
{"material": "amorphous Y₀.₈Zr₀.₂O₁.₆ on Si", "family": "amorphous insulators on silicon, germanium and other cubic channels", "design": {"channel": "Si", "host": "Y", "guest": "Zr", "share": 0.2, "nitrogen": 0}, "what": "one cell of amorphous Y₀.₈Zr₀.₂O₁.₆", "formula": "Y32Zr8O64", "method": "Quenched from the melt with the learned potential PET-MAD, which also gave the vibrations, and relaxed with its cell in r²SCAN (our DFT code). The gap with vibrations is from one snapshot, so its difference from the gap at rest is noisy. A gap is at Γ. It passes over one filled level for every 20 anions, and up to as many empty ones that are spread over fewer than ten atoms. The optical permittivity is from r²SCAN in VASP.", "check_against_measurements": {"summary": "This method failed its check, against internal photoemission from one group on 12 channels and photoemission from seven groups on silicon. Between channels, a change in the insulator's conduction edge over the channel's valence edge was 0.68 eV off (root mean square), where 0.5 was allowed and predicting no change gives 0.70. A change of insulator was 0.69 eV off for electrons, against 0.64, and 0.87 for holes, against 0.92. Without silica, both were about twice as far off as predicting no change. Against internal photoemission, the conduction edges of insulators other than silica lay 0.5 eV too low on silicon, on average, and 0.5 eV too high on germanium. Barriers for holes were 0.7 eV too high on average, and Al₂O₃'s and HfO₂'s on silicon 0.9 to 2.3 eV too high. Nine of the alloy channels weren't compared, SiGe among them. The channel's gap, which the barrier for electrons subtracts, is unchecked, as are the density, the permittivity and the bonds.", "properties": {}}, "caveats": ["By our own rule, a cell is partly crystallised if its cations' strongest Bragg peak is over half a perfect crystal's. Glassy ones have 0.15 to 0.4 of it, and some lie between.", "The hybrid's gaps of these glasses can miss those of real films by about 2 eV either way. Silica's is 9.9 eV against a measured 8.9 (Afanas'ev and Stesmans, 2000)."], "quench_ps": 13.8, "partly_crystallised": false, "density_g_cm3": 5.106, "optical_permittivity_zz": 3.925, "gap_ev": {"r2scan": 4.19, "hse06": 5.203, "dielectric_dependent_pbe0": 5.987, "dielectric_dependent_pbe0_with_vibrations": 5.621}, "cations": {"Y": {"anions_around": 6.438, "median_bond_angstrom": 2.291}, "Zr": {"anions_around": 6.0, "median_bond_angstrom": 2.109}}, "largest_force_left_ev_angstrom": 0.038, "structure_from_learned_potential": {"lattice_angstrom": [[11.418, 0.0, 0.0], [0.0, 11.418, 0.0], [0.0, 0.0, 11.418]], "sites_fractional": [["O", 0.0081, 0.0026, 0.9846], ["Y", 0.7026, 0.3817, 0.1447], ["Y", 0.5789, 0.9356, 0.4123], ["O", 0.4677, 0.7409, 0.9196], ["Y", 0.4627, 0.4316, 0.3601], ["O", 0.9318, 0.1938, 0.6923], ["O", 0.4889, 0.5546, 0.5254], ["Y", 0.1302, 0.3417, 0.9995], ["O", 0.6828, 0.0645, 0.7532], ["O", 0.803, 0.5831, 0.9214], ["Y", 0.6218, 0.4338, 0.632], ["O", 0.5185, 0.013, 0.9381], ["O", 0.2103, 0.7068, 0.7306], ["O", 0.2064, 0.2003, 0.8665], ["Zr", 0.0077, 0.3511, 0.2789], ["Y", 0.4773, 0.8706, 0.068], ["O", 0.2726, 0.2504, 0.1004], ["O", 0.3916, 0.0277, 0.433], ["Y", 0.8137, 0.6491, 0.7334], ["O", 0.2279, 0.8526, 0.5258], ["O", 0.6208, 0.5802, 0.761], ["Y", 0.0935, 0.8777, 0.1121], ["O", 0.6754, 0.745, 0.3716], ["Zr", 0.2852, 0.0115, 0.6048], ["O", 0.6638, 0.8711, 0.587], ["O", 0.4591, 0.7635, 0.6602], ["O", 0.2702, 0.9034, 0.9893], ["O", 0.3586, 0.2829, 0.4087], ["O", 0.0136, 0.6908, 0.5698], ["O", 0.4012, 0.5227, 0.1967], ["Y", 0.2314, 0.6043, 0.2159], ["Y", 0.8557, 0.3871, 0.886], ["Y", 0.5974, 0.1085, 0.1178], ["O", 0.8966, 0.6614, 0.2734], ["O", 0.764, 0.9801, 0.0499], ["O", 0.3721, 0.764, 0.1907], ["O", 0.2648, 0.193, 0.5989], ["Y", 0.5613, 0.9022, 0.7672], ["O", 0.434, 0.0301, 0.6809], ["Y", 0.333, 0.0937, 0.9751], ["Zr", 0.6234, 0.6327, 0.9301], ["O", 0.9838, 0.9346, 0.5149], ["O", 0.6511, 0.0944, 0.4844], ["O", 0.2702, 0.5107, 0.4129], ["O", 0.9738, 0.2414, 0.9352], ["Y", 0.086, 0.557, 0.7412], ["Y", 0.303, 0.162, 0.2651], ["O", 0.2868, 0.4413, 0.9195], ["Zr", 0.5879, 0.7097, 0.5477], ["Y", 0.785, 0.5576, 0.3859], ["Y", 0.4218, 0.3864, 0.0537], ["O", 0.7786, 0.3895, 0.5219], ["Y", 0.0192, 0.0706, 0.3582], ["Y", 0.2763, 0.7315, 0.9119], ["O", 0.4536, 0.2422, 0.9201], ["Y", 0.9619, 0.5936, 0.0595], ["O", 0.841, 0.3898, 0.3041], ["O", 0.5886, 0.4802, 0.0123], ["Y", 0.8759, 0.1379, 0.068], ["Zr", 0.9221, 0.3326, 0.587], ["O", 0.893, 0.1785, 0.4665], ["O", 0.93, 0.9527, 0.7418], ["O", 0.4524, 0.7694, 0.4218], ["O", 0.0349, 0.4038, 0.4661], ["Y", 0.3201, 0.6734, 0.5668], ["Y", 0.5349, 0.6722, 0.2505], ["O", 0.1521, 0.758, 0.2966], ["O", 0.9951, 0.197, 0.2025], ["Y", 0.8621, 0.8794, 0.9108], ["O", 0.6327, 0.5077, 0.2856], ["O", 0.4981, 0.2906, 0.6973], ["Y", 0.8169, 0.0413, 0.6099], ["Y", 0.78, 0.8366, 0.1889], ["Zr", 0.6119, 0.2047, 0.8321], ["Y", 0.4766, 0.1839, 0.5375], ["Y", 0.3016, 0.8738, 0.3363], ["Y", 0.9954, 0.7749, 0.3939], ["O", 0.6312, 0.7311, 0.0967], ["O", 0.2136, 0.4356, 0.6526], ["O", 0.9222, 0.7822, 0.0616], ["O", 0.8771, 0.4143, 0.0789], ["Y", 0.73, 0.2441, 0.3908], ["O", 0.917, 0.4695, 0.7071], ["O", 0.7059, 0.2325, 0.9842], ["Y", 0.0459, 0.103, 0.8185], ["O", 0.6054, 0.9385, 0.2267], ["O", 0.7085, 0.7885, 0.836], ["O", 0.1795, 0.0055, 0.263], ["O", 0.1511, 0.6872, 0.0543], ["Y", 0.3216, 0.3184, 0.7731], ["O", 0.5759, 0.3263, 0.4692], ["O", 0.1688, 0.9712, 0.7285], ["O", 0.5218, 0.2867, 0.1937], ["O", 0.7172, 0.3264, 0.7638], ["Zr", 0.2133, 0.3575, 0.4874], ["O", 0.0999, 0.4609, 0.1741], ["O", 0.0388, 0.4891, 0.9112], ["Zr", 0.0558, 0.8379, 0.6659], ["O", 0.1393, 0.24, 0.3649], ["O", 0.4081, 0.0454, 0.1509], ["O", 0.9784, 0.7354, 0.7974], ["O", 0.9408, 0.9225, 0.2645], ["O", 0.7339, 0.6103, 0.5636], ["O", 0.7438, 0.1872, 0.2108]]}, "structure_after_r2scan": {"lattice_angstrom": [[11.533, 0.249, 0.083], [0.249, 11.261, -0.056], [0.083, -0.056, 11.523]], "sites_fractional": [["O", 0.0123, 0.0001, 0.9824], ["Y", 0.7003, 0.3799, 0.1461], ["Y", 0.6093, 0.9102, 0.423], ["O", 0.4626, 0.734, 0.9307], ["Y", 0.4588, 0.4178, 0.3487], ["O", 0.9406, 0.2055, 0.6962], ["O", 0.4491, 0.5468, 0.5561], ["Y", 0.1344, 0.3465, 0.9922], ["O", 0.6936, 0.0713, 0.7551], ["O", 0.7898, 0.5812, 0.8969], ["Y", 0.6128, 0.4295, 0.6247], ["O", 0.5278, 0.0135, 0.9464], ["O", 0.195, 0.7102, 0.7387], ["O", 0.2125, 0.2106, 0.8585], ["Zr", 0.0062, 0.3588, 0.2815], ["Y", 0.4647, 0.8711, 0.0716], ["O", 0.2769, 0.257, 0.0881], ["O", 0.4031, 0.9987, 0.4712], ["Y", 0.7868, 0.6602, 0.7195], ["O", 0.2326, 0.83, 0.5257], ["O", 0.5955, 0.6058, 0.7511], ["Y", 0.0998, 0.8785, 0.1122], ["O", 0.7214, 0.7523, 0.3403], ["Zr", 0.3276, 0.9436, 0.6314], ["O", 0.6518, 0.8388, 0.6056], ["O", 0.4255, 0.8057, 0.6888], ["O", 0.2756, 0.9043, 0.987], ["O", 0.3573, 0.2671, 0.3955], ["O", 0.053, 0.6832, 0.5519], ["O", 0.4045, 0.5275, 0.1968], ["Y", 0.2301, 0.6008, 0.2156], ["Y", 0.8551, 0.3918, 0.8826], ["Y", 0.5986, 0.1066, 0.1168], ["O", 0.9364, 0.6123, 0.2798], ["O", 0.7678, 0.9891, 0.0447], ["O", 0.3785, 0.7675, 0.2044], ["O", 0.2783, 0.2337, 0.6034], ["Y", 0.5749, 0.9209, 0.7787], ["O", 0.4344, 0.0528, 0.7118], ["Y", 0.344, 0.1007, 0.9604], ["Zr", 0.6222, 0.6384, 0.9347], ["O", 0.9775, 0.9263, 0.5125], ["O", 0.6678, 0.0786, 0.4915], ["O", 0.2632, 0.5008, 0.4009], ["O", 0.9801, 0.2446, 0.939], ["Y", 0.0667, 0.5673, 0.7462], ["Y", 0.2929, 0.1657, 0.2483], ["O", 0.2867, 0.4609, 0.9174], ["Zr", 0.5414, 0.6955, 0.5914], ["Y", 0.7838, 0.5552, 0.3863], ["Y", 0.4226, 0.3962, 0.0475], ["O", 0.7719, 0.3856, 0.5183], ["Y", 0.0219, 0.0685, 0.355], ["Y", 0.2792, 0.7215, 0.9087], ["O", 0.4578, 0.2516, 0.9169], ["Y", 0.9658, 0.5887, 0.0737], ["O", 0.8367, 0.3802, 0.3029], ["O", 0.5884, 0.4855, 0.0144], ["Y", 0.8803, 0.1424, 0.0673], ["Zr", 0.9193, 0.3387, 0.5841], ["O", 0.8973, 0.1767, 0.4707], ["O", 0.942, 0.964, 0.7444], ["O", 0.4821, 0.7584, 0.4277], ["O", 0.0297, 0.4041, 0.4656], ["Y", 0.2594, 0.6297, 0.5545], ["Y", 0.5448, 0.6747, 0.2524], ["O", 0.1574, 0.7586, 0.3011], ["O", 0.9935, 0.1992, 0.206], ["Y", 0.8698, 0.88, 0.9052], ["O", 0.6292, 0.5052, 0.2955], ["O", 0.5015, 0.2933, 0.6982], ["Y", 0.8335, 0.0544, 0.6144], ["Y", 0.7771, 0.8486, 0.1771], ["Zr", 0.6166, 0.2165, 0.8318], ["Y", 0.4645, 0.1751, 0.5447], ["Y", 0.3066, 0.8701, 0.3508], ["Y", 0.993, 0.7633, 0.3844], ["O", 0.6328, 0.7348, 0.0938], ["O", 0.2045, 0.4612, 0.6421], ["O", 0.9221, 0.7777, 0.0576], ["O", 0.8644, 0.4275, 0.0749], ["Y", 0.7298, 0.2347, 0.3933], ["O", 0.9073, 0.4804, 0.6971], ["O", 0.7104, 0.2398, 0.9821], ["Y", 0.0565, 0.1053, 0.8185], ["O", 0.6024, 0.9433, 0.2318], ["O", 0.7083, 0.7971, 0.8496], ["O", 0.1876, 0.0023, 0.2662], ["O", 0.1561, 0.6895, 0.0568], ["Y", 0.3235, 0.3339, 0.7647], ["O", 0.5682, 0.3158, 0.4687], ["O", 0.1739, 0.9708, 0.7139], ["O", 0.5189, 0.2942, 0.1892], ["O", 0.7144, 0.3396, 0.7628], ["Zr", 0.2119, 0.3458, 0.4852], ["O", 0.104, 0.4528, 0.1663], ["O", 0.0302, 0.4923, 0.9118], ["Zr", 0.0608, 0.8412, 0.6546], ["O", 0.1357, 0.2373, 0.3632], ["O", 0.4076, 0.053, 0.1414], ["O", 0.9557, 0.7383, 0.765], ["O", 0.9479, 0.9195, 0.2578], ["O", 0.6984, 0.605, 0.5529], ["O", 0.7417, 0.1863, 0.2099]]}, "run_times": ["r²SCAN and HSE06 on the channel's crystal in our DFT code (8 atoms): 26 s on 16 vCPUs (Intel Xeon).", "melt, quench and vibrations of the glass with PET-MAD, 6 runs (104 atoms): 812 to 2,100 s each on 4 vCPUs (AMD EPYC, Intel Xeon).", "r²SCAN relaxation of the glass in our DFT code, 6 runs (104 atoms): 89 to 534 s each on 16 vCPUs (AMD EPYC).", "levels of the glass in our DFT code, once with HSE06 and twice with dielectric-dependent PBE0, 6 runs (104 atoms): 220 to 393 s each on 16 vCPUs (AMD EPYC).", "melt and quench of the insulator on the channel with PET-MAD, 10 runs (208 atoms): 430 to 1,037 s each on 16 vCPUs (AMD EPYC, Intel Xeon).", "r²SCAN relaxation of the stack in our DFT code, 10 runs (208 atoms): 125 to 345 s each on 16 vCPUs (Intel Xeon)."]}